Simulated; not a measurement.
{"fragment": "Hf(NH3)Cl", "formula": "HfH3NCl", "face": "HfN(100)", "about": "Part of a network of reactions for the thermal atomic layer deposition of HfN on itself. The slab was cut from the crystal at rev-vdW-DF2's lattice (a = 4.529 Å), and is 6.9 Å thick, with its lowest 50% of atoms held and Hf and N outermost. In rev-vdW-DF2 it had the lowest surface energy of 6 endings with the film's own formula, of 6 low-index faces that aren't polar, each in its smallest cell. In rev-vdW-DF2's tests of this slab with Cl, CO and an adatom, a finer k-mesh than the energies' moved an energy of adsorption by up to 0.02 eV (1.1%), a wider cell (where the site was the same) by 0.01 eV (0.6%), and more held layers by 0.07 eV (3.0%), where the percentages are of those energies' mean size. Its low work function can bring the program's warning of density in the vacuum, but 7.5 Å more vacuum moved the energies of NH₃, NH₂ and Br by at most 0.001 eV (0.1% of their binding). Vibrations are taken on a rigid slab, so by the reduced mass the stretch of a bond to one of its N, other than H's, can be a quarter or more too low.", "method": "Plane-wave PAW DFT. rev-vdW-DF2 made the structures and vibrations, from starts that learned potentials proposed, and r²SCAN+rVV10, optB88-vdW and RPBE are single points on those structures. optB88-vdW is close kin to rev-vdW-DF2, so their agreement shows little, and RPBE has no dispersion, so it binds large fragments too weakly. A star marks what is adsorbed. Each fragment is alone in its cell on a clean face, where a film that grows is crowded and rough. Energies are electronic, with no zero-point energy unless they say so. The slab is Hf40N40, with its lowest 40 atoms held, in a cell of 1.03 nm² by 25 Å, with a dipole correction. Its k-mesh is 2×2 shifted for structures and 3×3 for energies, which are extrapolated from a Gaussian smearing of 0.2 eV. Each energy had a search for lower electronic states. rev-vdW-DF2's also tested for a magnet, and the other methods have spin only where it found one. Free molecules and solids were relaxed in rev-vdW-DF2 too, in cells and meshes of their own, and each method has one cutoff for them and the slab. Atoms count as bonded within 1.22 times the sum of their covalent radii plus 0.1 Å, and hollows of different stacking aren't told apart. Wavenumbers are with the slab held still, so by the reduced mass the stretch of a bond to one of its atoms is too low, by up to about half where that atom is much the lighter.", "search": "The learned potential PET-MAD relaxed 112 starts, which were made by docking it at random sites. It then tried 64 changes to the lowest. Another learned potential relaxed 144 more starts. DFT relaxed 4 of the proposed structures.", "known_errors": ["Against 9 binding energies of H, O and small molecules on Ru, Rh and Ir, derived from measurements, the mean absolute error was 0.33 eV (29% of the mean size) in rev-vdW-DF2, 0.49 (43%) in r²SCAN+rVV10, 0.33 (29%) in optB88-vdW and 0.29 (25%) in RPBE. In rev-vdW-DF2, all of them were too strong. RPBE's error is mostly that of NH₃ and two alkanes, which it binds too weakly or not at all. In rev-vdW-DF2, 7 differences between them of over 0.2 eV (0.61 on average) were 25% off, and 100% had the right sign. So rev-vdW-DF2 missed our pass mark (0.2 eV and 25%, with differences under 50% off and 85% right in sign). Trends between faces are barely tested. No measured case had a halogen, a precursor or a large ligand, or was on Mo or a compound.", "In all 26 whole reactions that were checked against tabulated enthalpies (of metal halides, carbonyls and RuO₄), all four methods put the way from the gaseous precursor to the film too far uphill, by a mean 1.6 to 1.9 eV a molecule (47% to 57% of the mean size). Their spread doesn't show this error, and how it's shared among the steps is unknown.", "A random 75 early fragments were searched again, about three times as hard and from another seed. In rev-vdW-DF2 that found a state over 0.1 eV lower (3% of a mean formation energy) in 6 of them, by at most 0.8 eV. The larger ones among them had had about 50 to 65 starts on PET-MAD, where later ones have 112."], "first_starts_that_became_something_else_on_PET-MAD": {"HfCl* + NH3*": 3}, "formation_energy_eV": {"reaction": "Hf(solid) + HCl(g) + NH3(g) → Hf(NH3)Cl* + 0.5 H2(g)", "rev-vdW-DF2": -1.93, "r²SCAN+rVV10": -2.33, "optB88-vdW": -2.14, "RPBE": -1.16, "range": "1.17 eV, 62% of their mean size (0.40 eV without RPBE)", "signs": "agree"}, "in_rev-vdW-DF2": {"bonded": "Hf to 4 Hf and 1 N; Cl to 1 Hf", "bonds_to_the_slab_Å": {"Hf1–N(s)": [2.11], "Hf1–Hf(s)": [3.09, 3.11, 3.11, 3.14], "Cl2–Hf(s)": [2.69]}, "own_bonds_Å": {"Hf1–Cl2": 2.5, "Hf1–N3": 2.36, "N3–H4": 1.03, "N3–H5": 1.03, "N3–H6": 1.03}, "bader_charge_e": 0.07, "bader_charges_e": {"Hf1": 0.83, "Cl2": -0.75, "N3": -1.13, "H4": 0.37, "H5": 0.37, "H6": 0.37}, "work_function_eV": {"clean": 2.87, "with_it": 2.21}, "d_band_centre_of_the_bonded_atoms_when_clean_eV": 1.44, "moment_of_the_cell_μB": 0.87, "largest_move_of_a_slab_atom_Å": 0.12, "wavenumbers_cm-1": "39 44 72 76 79 86 146 151 249 312 442 490 1148 1572 1578 3288 3400 3403", "structure_Å": "Hf1 0.00 0.00 2.05; Cl2 2.17 -1.08 2.64; N3 -0.72 0.37 4.27; H4 -0.87 1.38 4.39; H5 -1.63 -0.08 4.39; H6 -0.10 0.05 5.03; Hf(s) -2.04 1.02 -0.04; Hf(s) -1.01 -2.07 -0.04; Hf(s) 2.09 -1.05 -0.04; Hf(s) 1.06 2.05 -0.04; N(s) 0.03 -0.02 -0.06"}, "run_times": ["a search for a fragment's poses with the learned potential PET-MAD (86 atoms): 645 s on 16 vCPUs (Intel Xeon).", "relaxations with a learned potential, and not DFT (86 atoms): 33 s on one shared H100.", "rev-vdW-DF2 relaxation of a slab, 5 runs (80 to 86 atoms): 41 to 1,170 s each on 16 vCPUs (AMD EPYC, Intel Xeon).", "rev-vdW-DF2 single point on a slab, with a search for lower electronic states, 3 runs (80 to 86 atoms): 50 to 1,586 s each on 16 vCPUs (AMD EPYC, Intel Xeon).", "r²SCAN+rVV10 single point on a slab, with a search for lower electronic states, 2 runs (80 to 86 atoms): 185 to 1,301 s each on 16 vCPUs (AMD EPYC, Intel Xeon).", "optB88-vdW single point on a slab, with a search for lower electronic states, 2 runs (80 to 86 atoms): 68 to 512 s each on 16 vCPUs (AMD EPYC).", "RPBE single point on a slab, with a search for lower electronic states, 2 runs (80 to 86 atoms): 60 to 1,943 s each on 16 vCPUs (AMD EPYC, Intel Xeon).", "rev-vdW-DF2 force constants of an adsorbate by finite differences in the DFT code (86 atoms): 1,331 s on 16 vCPUs (AMD EPYC)."]}